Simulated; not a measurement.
{"formula": "Na3Li3Mn2(CO3)2(PO4)2", "space_group": "P1", "property": "band gap", "method": {"name": "HSE06, without phonons or spin–orbit coupling", "program": "dft"}, "notes": ["Whether the gap is direct is judged in the zone of the magnetic cell, which is twice as large as the crystal's primitive cell and folds its bands.", "Excitations within a partly filled d shell can absorb light far below this gap.", "The remaining notes are on the crystal's structure and ground state.", "r²SCAN+U can choose the wrong magnetic order, or give one to a crystal that really has none."], "values": {"band_gap_eV": 5.16, "gap_type": "indirect, but nearly direct", "least_direct_gap_eV": 5.17, "sizes_of_the_largest_moments_within_atomic_spheres_μB": {"Mn": 4.21}}, "structure": {"cell": {"a": 5.031, "b": 6.685, "c": 8.699, "alpha": 88.9, "beta": 86.42, "gamma": 89.24}, "sites": [["Na", "1a", 0, 0, 0], ["Na", "1a", 0.0018, 0.5094, 0.0073], ["Na", "1a", 0.5364, 0.507, 0.5041], ["Li", "1a", 0.0414, 0.2326, 0.3575], ["Li", "1a", 0.4696, 0.7683, 0.1497], ["Li", "1a", 0.5325, 0.0321, 0.5209], ["Mn", "1a", 0.0524, 0.7711, 0.6082], ["Mn", "1a", 0.4935, 0.2546, 0.8937], ["C", "1a", 0.5546, 0.2438, 0.2111], ["C", "1a", 0.947, 0.7712, 0.3047], ["P", "1a", 0.5496, 0.7584, 0.8455], ["P", "1a", 0.9981, 0.2593, 0.6576], ["O", "1a", 0.0577, 0.4516, 0.5619], ["O", "1a", 0.1001, 0.2648, 0.8202], ["O", "1a", 0.1287, 0.0886, 0.5606], ["O", "1a", 0.1993, 0.7625, 0.3187], ["O", "1a", 0.3047, 0.2476, 0.1891], ["O", "1a", 0.4416, 0.7651, 0.6843], ["O", "1a", 0.4505, 0.9365, 0.9458], ["O", "1a", 0.4613, 0.5708, 0.9406], ["O", "1a", 0.6425, 0.2355, 0.347], ["O", "1a", 0.6921, 0.2278, 0.6748], ["O", "1a", 0.7247, 0.2493, 0.0934], ["O", "1a", 0.7875, 0.7958, 0.426], ["O", "1a", 0.8571, 0.762, 0.8263], ["O", "1a", 0.8482, 0.7549, 0.1731]], "relaxed_in": "r²SCAN+U (U = 1.7 eV on Mn)", "starting_structure": "a calculated one from the Materials Project"}, "ground_state": {"method": "r²SCAN+U", "program": "dft", "energy_above_hull_meV_per_atom": 30, "band_gap_eV": 4.08, "magnetic_order": "antiferromagnetic"}, "notes_on_the_results": {"on_the_method": {"known_error": "We have no test on such salts of divalent manganese, and in our tests on ten ionic halides without moments, to which it gave 4 to 6 eV, HSE06 was 1.1 to 2.6 eV narrower than the measured band gap."}}, "run_times": {"this_property": ["HSE06 single point with band energies (52 atoms, 12 k-points, bands at 6 k-points, spin-polarised): 2.3 min on 32 vCPUs (Intel Xeon)."]}}